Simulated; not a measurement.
{"formula": "KMnMo2O8", "space_group": "P-1", "property": "effective masses", "method": {"name": "r²SCAN+U without spin–orbit coupling or phonons, as the bare bands' conductivity masses, averaged over each edge's carriers at 300 K", "program": "The DFT code and BoltzTraP2 26.3.1"}, "notes": ["A carrier's mass is the harmonic mean over directions.", "The distance to the next band is the least at one k-point, among the states within 0.1 eV of the edge.", "The moments are held in their order, which a real crystal may have lost at 300 K. Another order, even of nearly the same energy, can halve or double a heavy mass.", "Values are capped at 50 mₑ. A heavier mass is only rough, and the interpolation's noise can make it far too light.", "These masses can depend strongly on the U, and with the same U two codes differed by a quarter in one of our tests. Real carriers in such a crystal may hop as small polarons, which are left out.", "The remaining notes are on the crystal's structure and ground state.", "In our tests on oxides, the gap in r²SCAN with a U missed measured ones by 0.5 eV on average, and was about as often too wide as too narrow.", "r²SCAN+U can choose the wrong magnetic order, or give one to a crystal that really has none."], "caution": "Some of these results are doubtful; see the notes after them.", "values": {"electron_mass_mₑ": 15, "electron_masses_by_direction_mₑ": {"at 7° from [01−1]": 8.1, "at 17° from the normal to the bc plane": 18, "at 24° from [011]": "over 50"}, "electron_density_of_states_mass_mₑ": 11, "effective_density_of_conduction_states_at_300_K_per_cm3": 9.5e+20, "distance_to_the_next_conduction_band_of_its_spin_eV": 1.32, "hole_mass_mₑ": 5.2, "hole_masses_by_direction_mₑ": {"at 2° from [1−10]": 2.0, "at 15° from [01−1]": 15, "at 12° from [111]": "over 50"}, "hole_density_of_states_mass_mₑ": 5.7, "effective_density_of_valence_states_at_300_K_per_cm3": 3.4e+20, "distance_to_the_next_valence_band_of_its_spin_eV": 0.96}, "structure": {"cell": {"a": 5.227, "b": 5.321, "c": 7.678, "alpha": 84.51, "beta": 87.4, "gamma": 67.42}, "sites": [["K", "1a", 0, 0, 0], ["Mn", "1b", 0, 0, 0.5], ["Mo", "2i", 0.3833, 0.3623, 0.2892], ["O", "2i", 0.2434, 0.7986, 0.6884], ["O", "2i", 0.2143, 0.2173, 0.4523], ["O", "2i", 0.267, 0.7148, 0.3129], ["O", "2i", 0.3045, 0.3201, 0.0817]], "relaxed_in": "r²SCAN+U (U = 1.7 eV on Mn and 2.7 eV on Mo)", "starting_structure": "a calculated one from the Open Quantum Materials Database"}, "ground_state": {"method": "r²SCAN+U", "program": "dft", "energy_above_hull_meV_per_atom": 1, "magnetic_order": "antiferromagnetic"}, "notes_on_the_results": {"notes": ["Electrons: 8.06 mₑ at 7° from [01−1], 17.6 at 17° from the normal to the bc plane and 70 at 24° from [011], with a harmonic mean of 15.4. Their density-of-states mass, with all bands and valleys, is 11.3 mₑ. At the edge's own wavevector, the next band of its spin lies 1.40 eV higher. Among the states within 0.1 eV of the edge, that vertical distance falls to about 1.32 eV.", "Holes: 2.04 mₑ at 2° from [1−10], 14.6 at 15° from [01−1] and 75 at 12° from [111], with a harmonic mean of 5.24. Their density-of-states mass, with all bands and valleys, is 5.74 mₑ. At the edge's own wavevector, the next band of its spin lies 1.09 eV lower. Among the states within 0.1 eV of the edge, that vertical distance falls to about 0.96 eV.", "The gap of these bands, 1.80 eV, is well under HSE06's, 3.18, but HSE06 can overstate the gaps of such compounds, so either may be the nearer.", "The magnetic cell is twice as large as the crystal's primitive cell. That folds the bands, so the next band can be the same one, brought from another wavevector."], "on_the_method": {"known_error": "We have no test on magnets or on bands as narrow as its electrons' and holes', whose masses depend strongly on the functional and the U, and whose real carriers often hop as small polarons."}}, "run_times": {"this_property": ["r²SCAN+U single point with band energies, 5 runs (24 atoms, 112 k-points, spin-polarised): from 22 s (bands at 82 k-points) to 2.4 min (bands at 320 k-points) on 16 vCPUs, summing to 6.1 min.", "BoltzTraP2, band interpolation and Boltzmann transport (24 atoms, 4 bands, 348 irreducible k-points): 3 s on 4 vCPUs (AMD EPYC).", "Together these used 98 vCPU-minutes."]}}